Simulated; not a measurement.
{"material": "amorphous SiO₂/largely crystalline HfO₂ with an oxide layer of 50% U and 50% Zr", "family": "dipole layers between amorphous silica and largely crystalline hafnia", "design": {"dopant": "U", "codopant": "Zr", "share": 50}, "added_cations_1e14_per_cm2": {"U": 3.63, "Zr": 3.63}, "method": "Learned potentials made this structure. NEP89 quenched the two films, and PET-MAD relaxed them, and then, with every mass set to 25 u, melted the middle of the stack at 5000 K, held it at 3200 K for 4.5 ps, cooled it to 1400 K in 9 ps and then to 100 K, and relaxed it. r²SCAN at 500 eV (PAW, Γ point, dipole correction) then relaxed it for up to 12 steps, towards 0.12 eV/Å. Atoms tagged 0 stayed where the potentials put them, and those tagged 2 moved as one body. The undoped stacks' and crystalline oxides' values were calculated beforehand in the DFT code, with the same PAW files. A threshold shift is the vacuum step of a blank, which is the same stack with a layer of HfO₂, less this stack's.", "check_against_measurements": "This method missed its check: for six elements, differences between mean shifts were 0.32 V off, where 0.25 was allowed and predicting no change gives 0.44. That supports a large change's direction, and not its size. The other quantities are unchecked. No measured shift was compared for U. No measured shift was compared for Zr.", "limits": "There is no silicon channel, gate metal or fixed charge, and the layer was put at the interface by hand. The potentials have no explicit long-range electrostatics. PET-MAD's energies favour large dipoles more than r²SCAN's do, so it probably exaggerates differences between layers. The slab's free faces can set its gap. The melt's height is fixed by an assumed volume for each oxide, which the added thickness mostly repeats.", "note": "This is one small glass. Its step scatters from glass to glass by 0.6 to 1.2 V, depending on the layer, so only the mean of many is a prediction. A state's shares are as the DFT code divides it among the atoms, and another division would give other shares.", "zero_of_the_shifts": "The blank only adds HfO₂ to HfO₂, which should shift nothing, yet its vacuum step lies 0.26 ± 0.05 V from that of the stack with no layer, for an unknown cause. So the zero of these shifts is unsure by about that much, and those from the blank were mostly more negative than the measured ones. This layer's mean shift is negative from the blank and positive from the stack with no layer, so the calculation doesn't show which way it moves a threshold.", "threshold_shift_of_all_cells_V": {"mean": -0.184, "standard_error": 0.067, "cells": 123, "mean_from_the_stack_with_no_layer": 0.084}, "r2SCAN": {"vacuum_step_hafnia_less_silica_eV": -1.523, "slab_gap_eV": 2.054, "highest_filled_state_shares": {"Si": 0.0, "O": 0.87, "Hf": 0.02, "Zr": 0.02, "U": 0.08}, "lowest_empty_state_shares": {"Si": 0.0, "O": 0.12, "Hf": 0.01, "Zr": 0.0, "U": 0.87}, "threshold_shift_V": -0.104, "largest_force_left_eV_per_angstrom": 0.088, "dopants": {"U": {"effective_coordination_number": 4.92, "oxygen_bond_angstrom": 2.059, "share_of_its_oxygens_on_Si": 0.0, "share_of_its_oxygens_on_Hf": 0.65}, "Zr": {"effective_coordination_number": 4.62, "oxygen_bond_angstrom": 2.024, "share_of_its_oxygens_on_Si": 0.28, "share_of_its_oxygens_on_Hf": 0.39}}, "Si_O_Si_bridges": 45, "oxygens_on_one_Si": 6, "O_O_bonds": 0}, "structure_from_the_learned_potentials": {"cell_angstrom": [10.5, 10.5, 30.0], "elements": "Si Si O O Si O O Si O Si Si Si O O O O Si Si O O O O Si O O O O O Si O Si O O O O O Si O Si O Si O O O O O O O O O Si O Si Si Si Si O Si O O O O O Si Si O O O O O O Si O O O O O O Hf O O O O O Hf O O Hf O Hf O O Hf O O O Hf Hf O Hf Hf O O Hf O O O O Hf Hf O Hf Hf Hf O O O O Hf O O O O O O O Hf O Hf Hf O O Hf O O O O Hf Hf Hf O Hf O O O O Zr O O U O O O Zr O U U O U O Zr O O O O O O O O O O Zr", "tags": "1001111011100101110100101010010110101001110001111110100011100001001110101122122121122222211111211212222112122221212111122211111121222121212111221111111111111111111111111111", "positions_angstrom": [[8.591, 6.661, 14.099], [10.06, 7.42, 6.325], [2.42, 7.739, 7.463], [3.805, 8.298, 9.827], [9.636, 9.463, 13.48], [0.584, 3.389, 9.499], [6.178, 5.696, 9.987], [6.4, 3.985, 6.871], [6.066, 0.543, 10.888], [2.843, 1.804, 11.794], [8.682, 1.561, 11.872], [7.18, 6.887, 6.019], [9.618, 8.591, 7.377], [4.42, 2.149, 11.831], [2.889, 2.609, 8.388], [0.638, 9.479, 9.838], [0.558, 3.52, 11.122], [7.183, 4.462, 9.645], [6.654, 5.325, 5.929], [0.275, 5.053, 11.526], [2.307, 5.9, 5.668], [6.117, 7.909, 5.288], [4.971, 5.262, 10.997], [0.992, 3.598, 6.862], [4.027, 4.338, 10.047], [8.722, 7.001, 5.459], [9.69, 7.325, 10.619], [6.251, 1.048, 8.435], [8.091, 9.01, 7.742], [8.817, 0.606, 17.168], [3.432, 8.661, 8.314], [2.298, 0.875, 10.559], [2.437, 1.044, 13.159], [0.709, 1.144, 8.309], [6.46, 3.108, 10.212], [4.889, 4.062, 7.441], [9.396, 5.839, 11.249], [2.571, 5.163, 8.142], [4.986, 8.916, 5.913], [1.74, 7.337, 10.972], [1.603, 0.167, 9.275], [0.336, 8.964, 12.424], [0.806, 8.001, 5.421], [0.138, 6.085, 7.086], [6.625, 2.439, 6.29], [0.141, 9.794, 14.744], [8.456, 1.147, 10.3], [8.602, 8.304, 13.835], [9.946, 2.559, 11.839], [8.608, 4.847, 10.258], [3.278, 7.76, 11.257], [2.778, 10.134, 8.306], [0.451, 8.283, 10.906], [1.266, 2.675, 8.196], [3.678, 4.028, 8.508], [6.469, 0.862, 6.81], [4.175, 6.499, 11.623], [5.978, 2.11, 11.436], [7.278, 2.204, 12.455], [7.447, 4.266, 8.071], [7.717, 10.283, 6.754], [4.834, 8.659, 7.519], [3.55, 8.438, 5.226], [7.124, 0.411, 9.678], [1.484, 5.181, 6.916], [7.299, 7.582, 7.504], [2.011, 3.179, 11.729], [7.708, 9.463, 9.24], [8.989, 0.274, 12.821], [5.354, 0.035, 5.886], [3.268, 8.798, 12.478], [2.321, 7.546, 5.849], [4.444, 7.705, 16.811], [8.204, 4.239, 17.69], [3.674, 4.39, 24.722], [6.119, 7.884, 24.77], [7.917, 0.832, 21.22], [6.439, 6.132, 22.958], [7.556, 0.884, 23.238], [5.156, 4.425, 20.763], [3.718, 6.129, 22.762], [7.85, 4.34, 20.975], [5.114, 7.867, 21.002], [8.972, 9.632, 22.761], [7.556, 4.384, 23.244], [8.926, 7.885, 24.719], [3.673, 0.885, 24.713], [2.307, 7.882, 23.24], [6.114, 0.88, 24.763], [1.272, 4.441, 19.344], [5.066, 0.975, 20.542], [2.634, 6.088, 18.98], [9.145, 9.7, 20.685], [7.814, 6.281, 19.186], [8.92, 0.886, 24.714], [3.026, 9.8, 15.501], [1.276, 7.952, 19.438], [10.22, 6.132, 24.347], [5.191, 9.34, 18.975], [2.307, 4.384, 23.244], [4.972, 9.63, 24.342], [6.438, 2.634, 22.956], [1.192, 9.633, 22.96], [0.133, 6.45, 16.722], [9.562, 2.698, 15.246], [6.118, 4.379, 24.774], [2.574, 0.821, 21.09], [8.966, 2.638, 22.762], [4.97, 6.131, 24.35], [2.304, 0.884, 23.242], [3.717, 2.64, 22.763], [9.225, 6.145, 20.639], [7.559, 7.882, 23.243], [4.021, 2.678, 20.577], [1.188, 6.132, 22.953], [2.577, 4.5, 21.067], [7.769, 9.516, 19.158], [7.821, 7.904, 21.154], [8.993, 2.54, 20.698], [8.924, 4.39, 24.72], [3.72, 9.63, 22.757], [1.187, 2.633, 22.952], [10.376, 0.936, 20.82], [5.612, 4.706, 16.772], [2.668, 9.741, 19.024], [2.583, 7.881, 21.021], [1.308, 0.934, 19.379], [2.407, 2.687, 19.264], [10.219, 9.632, 24.349], [3.974, 6.114, 20.634], [0.869, 7.88, 24.77], [0.863, 0.884, 24.771], [4.969, 2.633, 24.348], [3.08, 4.036, 16.791], [0.867, 4.38, 24.77], [5.303, 6.237, 18.961], [3.676, 7.883, 24.712], [3.895, 9.61, 17.261], [10.218, 2.633, 24.346], [6.52, 7.875, 19.569], [7.262, 6.082, 14.758], [4.038, 9.758, 20.663], [6.443, 9.631, 22.95], [8.966, 6.134, 22.761], [6.127, 9.884, 16.744], [10.317, 7.916, 20.884], [2.155, 9.756, 13.808], [5.112, 3.084, 18.744], [9.268, 7.974, 16.861], [6.742, 0.636, 18.04], [4.294, 5.838, 14.707], [5.606, 4.528, 12.276], [5.14, 2.963, 14.682], [4.676, 2.759, 16.536], [0.89, 1.035, 17.292], [9.802, 2.616, 17.025], [6.644, 4.431, 18.858], [4.331, 1.012, 17.479], [3.722, 5.904, 16.714], [0.053, 9.667, 19.081], [10.256, 9.619, 16.917], [10.3, 2.601, 18.993], [0.457, 4.412, 17.322], [10.353, 4.398, 20.743], [1.277, 8.194, 17.373], [1.955, 6.33, 15.905], [8.566, 6.031, 12.592], [7.618, 2.257, 19.185], [6.677, 2.127, 16.776], [0.093, 6.292, 18.984], [9.91, 6.218, 14.896], [5.818, 4.781, 14.25]]}, "structure_after_r2SCAN": {"cell_angstrom": [10.5, 10.5, 30.0], "elements": "Si Si O O Si O O Si O Si Si Si O O O O Si Si O O O O Si O O O O O Si O Si O O O O O Si O Si O Si O O O O O O O O O Si O Si Si Si Si O Si O O O O O Si Si O O O O O O Si O O O O O O Hf O O O O O Hf O O Hf O Hf O O Hf O O O Hf Hf O Hf Hf O O Hf O O O O Hf Hf O Hf Hf Hf O O O O Hf O O O O O O O Hf O Hf Hf O O Hf O O O O Hf Hf Hf O Hf O O O O Zr O O U O O O Zr O U U O U O Zr O O O O O O O O O O Zr", "tags": "1001111011100101110100101010010110101001110001111110100011100001001110101122122121122222211111211212222112122221212111122211111121222121212111221111111111111111111111111111", "positions_angstrom": [[8.469, 6.702, 14.091], [10.06, 7.42, 6.325], [2.42, 7.739, 7.463], [3.787, 8.297, 9.831], [9.578, 9.478, 13.456], [0.586, 3.395, 9.499], [6.158, 5.69, 9.997], [6.4, 3.985, 6.871], [6.071, 0.529, 10.884], [2.823, 1.801, 11.792], [8.668, 1.589, 11.848], [7.18, 6.887, 6.019], [9.618, 8.591, 7.377], [4.405, 2.122, 11.831], [2.889, 2.609, 8.388], [0.621, 9.48, 9.839], [0.556, 3.532, 11.118], [7.161, 4.455, 9.647], [6.654, 5.325, 5.929], [0.262, 5.061, 11.53], [2.307, 5.9, 5.668], [6.117, 7.909, 5.288], [4.943, 5.263, 11.0], [0.992, 3.598, 6.862], [4.011, 4.333, 10.049], [8.722, 7.001, 5.459], [9.655, 7.316, 10.616], [6.251, 1.048, 8.435], [8.091, 9.01, 7.742], [8.686, 0.724, 17.191], [3.432, 8.661, 8.314], [2.279, 0.872, 10.561], [2.393, 1.05, 13.16], [0.709, 1.144, 8.309], [6.421, 3.105, 10.201], [4.889, 4.062, 7.441], [9.374, 5.833, 11.262], [2.571, 5.163, 8.142], [4.986, 8.916, 5.913], [1.71, 7.339, 10.966], [1.595, 0.162, 9.271], [0.286, 8.952, 12.422], [0.806, 8.001, 5.421], [0.138, 6.085, 7.086], [6.625, 2.439, 6.29], [0.059, 9.829, 14.731], [8.448, 1.174, 10.276], [8.516, 8.338, 13.797], [9.945, 2.565, 11.833], [8.577, 4.826, 10.291], [3.246, 7.763, 11.256], [2.778, 10.134, 8.306], [0.418, 8.276, 10.894], [1.266, 2.675, 8.196], [3.678, 4.028, 8.508], [6.469, 0.862, 6.81], [4.14, 6.499, 11.624], [5.962, 2.094, 11.421], [7.261, 2.218, 12.432], [7.447, 4.266, 8.071], [7.717, 10.283, 6.754], [4.834, 8.659, 7.519], [3.55, 8.438, 5.226], [7.125, 0.411, 9.671], [1.484, 5.181, 6.916], [7.299, 7.582, 7.504], [2.007, 3.186, 11.728], [7.713, 9.464, 9.242], [8.957, 0.287, 12.781], [5.354, 0.035, 5.886], [3.228, 8.807, 12.478], [2.321, 7.546, 5.849], [4.344, 7.834, 16.816], [8.024, 4.486, 17.652], [3.616, 4.563, 24.766], [6.062, 8.058, 24.813], [7.837, 1.027, 21.232], [6.382, 6.306, 23.001], [7.498, 1.058, 23.281], [5.078, 4.574, 20.73], [3.661, 6.302, 22.805], [7.766, 4.49, 20.999], [5.048, 8.021, 21.068], [8.915, 9.805, 22.804], [7.499, 4.557, 23.287], [8.869, 8.058, 24.762], [3.615, 1.058, 24.756], [2.25, 8.055, 23.283], [6.057, 1.053, 24.806], [1.196, 4.585, 19.394], [5.004, 1.086, 20.584], [2.524, 6.272, 19.035], [9.048, 9.873, 20.72], [7.705, 6.429, 19.255], [8.863, 1.06, 24.758], [2.899, 9.863, 15.511], [1.178, 8.13, 19.482], [10.163, 6.305, 24.39], [5.039, 9.438, 18.992], [2.25, 4.557, 23.287], [4.915, 9.804, 24.385], [6.38, 2.808, 22.999], [1.135, 9.806, 23.003], [-0.007, 6.586, 16.781], [9.329, 2.862, 15.392], [6.061, 4.553, 24.817], [2.513, 0.999, 21.129], [8.909, 2.811, 22.805], [4.912, 6.304, 24.393], [2.247, 1.058, 23.286], [3.66, 2.814, 22.807], [9.148, 6.329, 20.687], [7.502, 8.055, 23.287], [3.954, 2.787, 20.623], [1.131, 6.305, 22.996], [2.512, 4.667, 21.108], [7.632, 9.697, 19.197], [7.75, 8.084, 21.183], [8.953, 2.706, 20.747], [8.867, 4.563, 24.763], [3.663, 9.803, 22.801], [1.13, 2.806, 22.996], [10.313, 1.08, 20.895], [5.468, 4.818, 16.852], [2.543, 9.901, 19.075], [2.507, 8.055, 21.055], [1.214, 1.101, 19.433], [2.369, 2.839, 19.312], [10.162, 9.805, 24.392], [3.876, 6.286, 20.672], [0.812, 8.054, 24.813], [0.806, 1.058, 24.814], [4.912, 2.806, 24.392], [2.952, 4.195, 16.955], [0.81, 4.554, 24.813], [5.198, 6.403, 19.002], [3.619, 8.056, 24.755], [3.735, 9.718, 17.288], [10.161, 2.806, 24.39], [6.412, 8.032, 19.614], [7.091, 6.175, 14.696], [3.942, 9.896, 20.703], [6.386, 9.804, 22.993], [8.909, 6.308, 22.804], [6.007, 10.019, 16.796], [10.244, 8.092, 20.934], [2.094, 9.766, 13.79], [5.142, 3.08, 18.813], [9.18, 8.155, 16.917], [6.631, 0.771, 18.072], [4.12, 5.917, 14.762], [5.549, 4.53, 12.297], [4.93, 3.055, 14.76], [4.512, 2.889, 16.625], [0.731, 1.229, 17.344], [9.595, 2.775, 17.159], [6.552, 4.587, 18.925], [4.148, 1.12, 17.482], [3.614, 6.049, 16.782], [-0.067, 9.843, 19.115], [10.199, 9.781, 16.914], [10.31, 2.789, 19.114], [0.289, 4.545, 17.379], [10.29, 4.597, 20.81], [1.196, 8.385, 17.409], [1.827, 6.463, 16.0], [8.563, 6.026, 12.617], [7.719, 2.478, 19.094], [6.538, 2.194, 16.773], [-0.013, 6.461, 19.023], [9.724, 6.283, 15.0], [5.635, 4.859, 14.261]]}, "run_times": ["melt and quench of 2 cells with the learned potential PET-MAD, 64 runs (172 atoms): 4,223 to 6,069 s each on 4 vCPUs (AMD EPYC).", "r²SCAN relaxation, 127 runs (172 atoms): 439 to 5,403 s each on 16 vCPUs (AMD EPYC, Intel Xeon).", "HSE06 single point, 4 runs (172 atoms): 706 to 1,193 s each on 16 vCPUs (AMD EPYC, Intel Xeon)."]}